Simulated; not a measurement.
{"formula": "K6Ti2OS6", "space_group": "P2_1/c", "property": "electric field gradients and quadrupole couplings", "method": {"name": "r²SCAN+rVV10", "program": "dft", "known_error": "In our tests on 74 crystals, 83 quadrupole couplings of various elements lay typically 10% from the measured ones, and within 25% four times in five, though small ones can be far off."}, "notes": ["The gradients are for atoms at rest. Vzz is the tensor's principal value of largest size. A coupling is the size of eQVzz/h, for the isotope's tabulated quadrupole moment Q (Stone, IAEA, INDC(NDS)-0833, 2021). A site's number counts its element's sites in the structure's order.", "The remaining notes are on the crystal's structure and ground state.", "The gap in r²SCAN+rVV10 is typically 20 to 30% too narrow, by our tests."], "caution": "Some of these results are doubtful; see the notes after them.", "values": {"sites": {"K1": {"Vzz_1e21_V_per_m2": 0.93, "asymmetry": 0.98, "isotope": "39K", "quadrupole_coupling_size_MHz": 1.36, "highest_NQR_line_MHz": 0.783}, "K2": {"Vzz_1e21_V_per_m2": -1.8, "asymmetry": 0.39, "isotope": "39K", "quadrupole_coupling_size_MHz": 2.63, "highest_NQR_line_MHz": 1.35}, "K3": {"Vzz_1e21_V_per_m2": 2.11, "asymmetry": 0.3, "isotope": "39K", "quadrupole_coupling_size_MHz": 3.07, "highest_NQR_line_MHz": 1.56}, "K4": {"Vzz_1e21_V_per_m2": 1.43, "asymmetry": 0.68, "isotope": "39K", "quadrupole_coupling_size_MHz": 2.08, "highest_NQR_line_MHz": 1.12}, "K5": {"Vzz_1e21_V_per_m2": 1.38, "asymmetry": 0.98, "isotope": "39K", "quadrupole_coupling_size_MHz": 2.02, "highest_NQR_line_MHz": 1.16}, "K6": {"Vzz_1e21_V_per_m2": -1.45, "asymmetry": 0.97, "isotope": "39K", "quadrupole_coupling_size_MHz": 2.12, "highest_NQR_line_MHz": 1.21}, "Ti1": {"Vzz_1e21_V_per_m2": -2.3, "asymmetry": 0.93, "Vzz_axis": "at 21° to its shortest bond (to O)", "isotope": "49Ti", "quadrupole_coupling_size_MHz": 13.7, "highest_NQR_line_MHz": 2.67}, "Ti2": {"Vzz_1e21_V_per_m2": -1.22, "asymmetry": 0.64, "Vzz_axis": "at 23° to its shortest bond (to O)", "isotope": "49Ti", "quadrupole_coupling_size_MHz": 7.3, "highest_NQR_line_MHz": 1.5}, "O": {"Vzz_1e21_V_per_m2": 0.64, "asymmetry": 0.38, "isotope": "17O", "quadrupole_coupling_size_MHz": 0.399, "highest_NQR_line_MHz": 0.116}, "S1": {"Vzz_1e21_V_per_m2": -0.42, "asymmetry": 0.47, "isotope": "33S", "quadrupole_coupling_size_MHz": 0.706, "highest_NQR_line_MHz": 0.366}, "S2": {"Vzz_1e21_V_per_m2": 0.4, "asymmetry": 0.66, "isotope": "33S", "quadrupole_coupling_size_MHz": 0.666, "highest_NQR_line_MHz": 0.356}, "S3": {"Vzz_1e21_V_per_m2": 0.53, "asymmetry": 0.64, "isotope": "33S", "quadrupole_coupling_size_MHz": 0.882, "highest_NQR_line_MHz": 0.47}, "S4": {"Vzz_1e21_V_per_m2": 0.62, "asymmetry": 0.69, "isotope": "33S", "quadrupole_coupling_size_MHz": 1.04, "highest_NQR_line_MHz": 0.56}, "S5": {"Vzz_1e21_V_per_m2": 0.8, "asymmetry": 0.52, "isotope": "33S", "quadrupole_coupling_size_MHz": 1.34, "highest_NQR_line_MHz": 0.701}, "S6": {"Vzz_1e21_V_per_m2": 0.87, "asymmetry": 0.75, "isotope": "33S", "quadrupole_coupling_size_MHz": 1.45, "highest_NQR_line_MHz": 0.792}}}, "structure": {"cell": {"a": 13.235, "b": 10.273, "c": 12.882, "beta": 105.29}, "sites": [["K", "4e", 0.0086, 0.1591, 0.3978], ["K", "4e", 0.0841, 0.0223, 0.1623], ["K", "4e", 0.2011, 0.7403, 0.4371], ["K", "4e", 0.2847, 0.2171, 0.5858], ["K", "4e", 0.4059, 0.5464, 0.8269], ["K", "4e", 0.4683, 0.1702, 0.8971], ["Ti", "4e", 0.1806, 0.1311, 0.7953], ["Ti", "4e", 0.3397, 0.6071, 0.2173], ["O", "4e", 0.2872, 0.045, 0.7576], ["S", "4e", 0.0345, 0.1462, 0.6557], ["S", "4e", 0.145, 0.0549, 0.9456], ["S", "4e", 0.2218, 0.7302, 0.6966], ["S", "4e", 0.2456, 0.1689, 0.3353], ["S", "4e", 0.3764, 0.5715, 0.0601], ["S", "4e", 0.492, 0.6498, 0.3424]], "relaxed_in": "r²SCAN+rVV10", "starting_structure": "a measured one from the Crystallography Open Database"}, "ground_state": {"method": "r²SCAN+rVV10", "program": "dft", "energy_above_hull_meV_per_atom": 0, "magnetic_order": "none"}, "notes_on_the_results": {"notes": ["Where the asymmetry is near 1, Vzz's sign and axis say little."]}, "run_times": {"this_property": ["r²SCAN+rVV10 single point with electric field gradients (60 atoms, 24 k-points): 36 s on 16 vCPUs (AMD EPYC)."]}}